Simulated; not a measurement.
{"formula": "CuGa3As2Te2", "space_group": "P-4m2", "property": "band gap under pressure", "method": {"name": "r²SCAN+rVV10, from cells of slightly less and more volume with the shape and atoms relaxed, at 0 K", "program": "dft", "known_error": "In our tests of r²SCAN on nine mostly stiff crystals without moments, the gap's dE/d ln V was on average 1.0 eV from the measured one and its dE/dP 7 meV per GPa, though a soft crystal's error per GPa can be many times that."}, "notes": ["The slopes leave out spin–orbit coupling, which can change them.", "The remaining notes are on the crystal's structure and ground state.", "r²SCAN+rVV10 puts Cu's and Ag's filled d levels too high, so such a compound's gap is typically 0.6 to 1.1 eV too narrow, and can close.", "With spin–orbit coupling a gap in r²SCAN+rVV10 is usually too narrow, so it needn't be nearer the real one than the gap without."], "values": {"gap_slope_with_pressure_meV_per_GPa": 84.0, "gap_slope_with_log_volume_eV": -5.52, "least_direct_gap_slope_with_log_volume_eV": -5.58, "hydrostatic_bulk_modulus_GPa": 65.8}, "structure": {"cell": {"a": 4.098, "c": 11.733}, "sites": [["Cu", "1a", 0, 0, 0], ["Ga", "1d", 0, 0, 0.5], ["Ga", "2f", 0.5, 0.5, 0.2653], ["As", "2g", 0, 0.5, 0.3822], ["Te", "2g", 0, 0.5, 0.8742]], "relaxed_in": "r²SCAN+rVV10", "starting_structure": "a calculated one, made by putting other elements into a structure from the Materials Project or the Crystallography Open Database and relaxing it with the learned potential PET-OMat"}, "ground_state": {"method": "r²SCAN+rVV10", "program": "dft", "energy_above_hull_meV_per_atom": 16, "band_gap_eV": 0.4, "band_gap_with_spin_orbit_eV": 0.28, "magnetic_order": "none"}, "notes_on_the_results": {"notes": ["With 2% less and more volume (steps of 0.02 in ln V), and the shape and atoms relaxed, the pressure changes by +1.38 and −1.25 GPa, which is a bulk modulus of 65.8 GPa. Each 1% of volume changes a by 0.34% and c by 0.32%.", "The r²SCAN+rVV10 gap changes by +109 meV when squeezed and by −112 meV when stretched, so dE/d ln V is −5.52 eV and dE/dP is 84.0 meV per GPa.", "The least direct gap changes by +111 meV when squeezed and by −112 meV when stretched, so its dE/d ln V is −5.58 eV and its dE/dP is 84.9 meV per GPa."]}, "run_times": {"this_property": ["r²SCAN+rVV10 relaxation in a fixed cell, 5 runs (8 atoms, 196 k-points): from 9 s (1 step) to 17 s (4 steps) on 16 vCPUs (AMD EPYC), summing to 64 s.", "r²SCAN+rVV10 single point with band energies, 3 runs (8 atoms, 128 k-points, bands at 30 k-points): 19 s each on 4 vCPUs (AMD EPYC), summing to 57 s.", "Together these used 21 vCPU-minutes."]}}